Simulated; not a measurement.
{"formula": "AgMnCrS4", "space_group": "Imma", "property": "electric field gradients and quadrupole couplings", "method": {"name": "r²SCAN", "program": "dft", "known_error": "In our tests on 74 crystals, none a known magnet or with a U, 83 quadrupole couplings lay typically 10% from the measured ones, but small ones can be far off, and in four salts with nearly degenerate d orbitals Fe's Mössbauer splittings were mostly 1.6 to 3 times too large."}, "notes": ["The gradients are for atoms at rest. Vzz is the tensor's principal value of largest size. A coupling is the size of eQVzz/h, for the isotope's tabulated quadrupole moment Q (Stone, IAEA, INDC(NDS)-0833, 2021). A site's number counts its element's sites in the structure's order.", "The gradients are those of the magnetic state, whose order, uneven filling of the orbitals or slight distortion can give a site a gradient or an asymmetry that the structure's symmetry forbids. Where it makes a site's atoms differ, the largest is given. An NQR line leaves out the hyperfine field of that order, which would split it.", "The remaining notes are on the crystal's structure and ground state.", "Without a U, r²SCAN can turn an insulating sulfide or selenide with moments into a metal, as r²SCAN did GaV₄S₈ in our tests, though most such metals had no gap in HSE06 either.", "r²SCAN can give a metal moments that are too large, or that the real one lacks, and can choose the wrong order."], "caution": "Some of these results are doubtful; see the notes after them.", "structure": {"cell": {"a": 7.204, "b": 7.177, "c": 10.096}, "sites": [["Ag", "4e", 0, 0.25, 0.6218], ["Mn", "4c", 0.25, 0.25, 0.25], ["Cr", "4a", 0, 0, 0], ["S", "8h", 0, 0.0302, 0.2381], ["S", "8i", 0.2209, 0.25, 0.0156]], "relaxed_in": "r²SCAN", "starting_structure": "a guess, made by putting other elements into another crystal's structure, and relaxing or resizing it with learned potentials"}, "values": {"sites": {"Ag": {"Vzz_1e21_V_per_m2": -0.82, "asymmetry": 0.05}, "Mn": {"Vzz_1e21_V_per_m2": -1.72, "asymmetry": 0.51, "Vzz_axis": "at 33° to its shortest bond (to S)", "isotope": "55Mn", "quadrupole_coupling_size_MHz": 13.7, "highest_NQR_line_MHz": 3.93}, "Cr": {"Vzz_1e21_V_per_m2": -1.37, "asymmetry": 0.84, "isotope": "53Cr", "quadrupole_coupling_size_MHz": 4.95, "highest_NQR_line_MHz": 2.75}, "S1": {"Vzz_1e21_V_per_m2": -4.44, "asymmetry": 0.02, "isotope": "33S", "quadrupole_coupling_size_MHz": 7.46, "highest_NQR_line_MHz": 3.73}, "S2": {"Vzz_1e21_V_per_m2": 4.41, "asymmetry": 0.15, "isotope": "33S", "quadrupole_coupling_size_MHz": 7.41, "highest_NQR_line_MHz": 3.72}}}, "ground_state": {"method": "r²SCAN", "program": "dft", "energy_above_hull_meV_per_atom": 0, "magnetic_order": "ferromagnetic"}, "notes_on_the_results": {"notes": ["By Löwdin's projections, Mn's d orbitals hold 5.35 electrons, and dxy + dx²−y² − (dxz + dyz)/2 − dz² is −0.03, with z along the axis of Vzz. These counts move charge from anions to cations, so they compare only between sites with like neighbours, and to about 0.03 electron. A positive imbalance makes Vzz more positive, but uneven p orbitals, which aren't counted, often outweigh it.", "At Ag, Cr, S1 and S2, a coarser mesh of k-points may change the gradient by up to a quarter, or by 0.04 × 10²¹ V/m² where it is small.", "Where the asymmetry is near 1, Vzz's sign and axis say little."]}, "run_times": {"this_property": ["r²SCAN single point with electric field gradients, 2 runs (14 atoms, spin-polarised): 35 s (7×7×7 k-mesh) and 69 s (9×9×9 k-mesh) on 16 vCPUs (AMD EPYC).", "r²SCAN single point (14 atoms, 384 k-points, spin-polarised): 60 s on 16 vCPUs (AMD EPYC).", "Together these used 44 vCPU-minutes."]}}